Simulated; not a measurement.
{"material": "amorphous SiO₂/largely crystalline HfO₂ with an oxide layer of 50% Ce and 50% Li", "family": "dipole layers between amorphous silica and largely crystalline hafnia", "design": {"dopant": "Li", "codopant": "Ce", "share": 50}, "added_cations_1e14_per_cm2": {"Ce": 3.63, "Li": 3.63}, "method": "Learned potentials made this structure. NEP89 quenched the two films, and PET-MAD relaxed them, and then, with every mass set to 25 u, melted the middle of the stack at 5000 K, held it at 3200 K for 4.5 ps, cooled it to 1400 K in 9 ps and then to 100 K, and relaxed it. r²SCAN at 500 eV (PAW, Γ point, dipole correction) then relaxed it for up to 12 steps, towards 0.12 eV/Å. Atoms tagged 0 stayed where the potentials put them, and those tagged 2 moved as one body. The undoped stacks' and crystalline oxides' values were calculated beforehand in the DFT code, with the same PAW files. A threshold shift is the vacuum step of a blank, which is the same stack with a layer of HfO₂, less this stack's.", "check_against_measurements": "This method missed its check: for six elements, differences between mean shifts were 0.32 V off, where 0.25 was allowed and predicting no change gives 0.44. That supports a large change's direction, and not its size. The other quantities are unchecked. No measured shift was compared for Ce. No measured shift was compared for Li.", "limits": "There is no silicon channel, gate metal or fixed charge, and the layer was put at the interface by hand. The potentials have no explicit long-range electrostatics. PET-MAD's energies favour large dipoles more than r²SCAN's do, so it probably exaggerates differences between layers. The slab's free faces can set its gap. The melt's height is fixed by an assumed volume for each oxide, which the added thickness mostly repeats.", "note": "This is one small glass. Its step scatters from glass to glass by 0.6 to 1.2 V, depending on the layer, so only the mean of many is a prediction. A state's shares are as the DFT code divides it among the atoms, and another division would give other shares.", "zero_of_the_shifts": "The blank only adds HfO₂ to HfO₂, which should shift nothing, yet its vacuum step lies 0.26 ± 0.05 V from that of the stack with no layer, for an unknown cause. So the zero of these shifts is unsure by about that much, and those from the blank were mostly more negative than the measured ones.", "threshold_shift_of_all_cells_V": {"mean": -0.729, "standard_error": 0.064, "cells": 121, "mean_from_the_stack_with_no_layer": -0.467}, "r2SCAN": {"vacuum_step_hafnia_less_silica_eV": -0.368, "slab_gap_eV": 0.623, "highest_filled_state_shares": {"Si": 0.0, "O": 0.95, "Hf": 0.05, "Li": 0.0, "Ce": 0.0}, "lowest_empty_state_shares": {"Si": 0.0, "O": 0.03, "Hf": 0.0, "Li": 0.0, "Ce": 0.97}, "threshold_shift_V": -1.005, "largest_force_left_eV_per_angstrom": 0.086, "dopants": {"Ce": {"effective_coordination_number": 4.31, "oxygen_bond_angstrom": 2.199, "share_of_its_oxygens_on_Si": 0.5, "share_of_its_oxygens_on_Hf": 0.5}, "Li": {"effective_coordination_number": 3.01, "oxygen_bond_angstrom": 1.968, "share_of_its_oxygens_on_Si": 0.64, "share_of_its_oxygens_on_Hf": 0.64}}, "Si_O_Si_bridges": 41, "oxygens_on_one_Si": 14, "O_O_bonds": 0}, "structure_from_the_learned_potentials": {"cell_angstrom": [10.5, 10.5, 28.0], "elements": "Si Si Si O Si O Si O O O O Si Si Si Si O O Si O Si Si O O Si O Si O O Si O O Si O Si O Si Si O Si Si Si O O O O O O O O Si O O O O Si O O O O O O O O O O O O O O O O O O Hf Hf O O O O O O O O O Hf O O O O O O O O Hf O O O Hf O Hf O O Hf O Hf Hf Hf O O O Hf O O Hf Hf O O Hf O O Hf Hf O O O Hf Hf O O Hf Hf O Hf O O O O Hf Hf O O Hf O O O O O Li Ce Li O Ce Li O O O Ce Li O O Ce O", "tags": "101111000111011101011101101001101000010001110000010101001001000001010111211112112111222122212111221211221122222222112222112121111211212112121221111111111111111111", "positions_angstrom": [[1.765, 3.642, 14.759], [4.583, 10.281, 6.051], [4.447, 7.232, 10.493], [0.561, 0.466, 11.221], [4.272, 9.981, 11.832], [6.679, 2.527, 10.79], [7.96, 3.932, 8.437], [3.571, 0.845, 5.293], [2.392, 4.998, 7.555], [3.179, 3.674, 13.853], [5.765, 6.839, 9.59], [9.346, 7.964, 12.103], [2.43, 1.911, 5.81], [3.053, 3.634, 12.236], [5.117, 2.332, 10.496], [2.627, 0.989, 9.684], [4.439, 0.126, 7.654], [7.574, 3.73, 11.389], [9.932, 1.533, 7.309], [6.065, 10.384, 14.394], [9.825, 10.21, 10.533], [4.362, 8.866, 10.609], [4.771, 2.489, 8.832], [1.535, 1.654, 10.694], [4.654, 6.726, 12.006], [3.667, 1.329, 8.456], [2.117, 4.857, 11.751], [2.744, 3.464, 5.382], [8.448, 7.494, 6.608], [8.292, 7.537, 13.228], [2.844, 9.845, 12.512], [3.612, 7.319, 6.338], [7.353, 7.022, 16.902], [7.721, 10.218, 5.869], [0.664, 5.128, 5.689], [2.115, 6.365, 8.386], [6.062, 6.389, 8.076], [8.879, 9.479, 11.593], [2.249, 4.91, 5.93], [8.604, 1.15, 8.163], [9.87, 1.815, 5.706], [0.644, 2.898, 10.173], [3.15, 6.647, 9.647], [9.238, 7.026, 10.666], [9.361, 3.34, 5.368], [0.924, 1.578, 5.241], [7.606, 2.42, 7.978], [9.434, 7.773, 7.886], [8.337, 8.736, 5.567], [10.059, 7.532, 9.337], [4.711, 6.505, 7.216], [4.739, 0.874, 11.051], [7.852, 10.403, 7.482], [5.426, 9.865, 12.983], [9.651, 4.77, 6.112], [9.295, 4.494, 7.684], [0.675, 6.367, 9.135], [6.132, 10.405, 5.524], [3.072, 6.178, 5.282], [5.148, 5.727, 15.004], [4.128, 8.732, 5.752], [7.008, 7.414, 7.302], [8.808, 6.131, 5.777], [6.715, 4.896, 8.066], [2.352, 7.602, 7.348], [0.127, 9.021, 9.704], [8.712, 0.802, 5.126], [2.252, 2.223, 12.028], [2.51, 1.845, 7.437], [8.974, 0.751, 9.659], [4.373, 3.518, 11.322], [9.954, 3.614, 16.994], [8.775, 1.684, 22.801], [3.432, 6.923, 18.723], [8.478, 10.439, 18.757], [4.728, 8.639, 19.191], [1.881, 0.079, 17.482], [8.745, 3.434, 20.846], [4.761, 10.298, 17.306], [6.801, 4.921, 12.087], [1.09, 8.67, 22.874], [4.447, 1.671, 19.081], [9.863, 10.277, 17.308], [4.808, 6.892, 17.222], [4.899, 5.172, 21.33], [8.778, 8.676, 22.81], [8.742, 10.423, 20.854], [7.404, 8.64, 18.866], [6.019, 3.425, 21.034], [3.529, 1.676, 22.812], [8.748, 6.934, 20.845], [1.824, 2.886, 18.08], [0.775, 6.928, 21.045], [3.551, 3.591, 18.741], [2.217, 5.251, 18.904], [9.895, 5.102, 19.188], [3.53, 8.667, 22.801], [7.489, 6.925, 22.427], [2.207, 8.626, 19.048], [10.155, 5.18, 21.332], [1.895, 4.825, 15.842], [4.884, 3.497, 17.166], [7.483, 3.43, 22.427], [3.496, 6.905, 20.852], [8.536, 6.866, 18.65], [3.419, 10.265, 18.762], [10.155, 8.675, 21.343], [3.489, 10.429, 20.856], [3.49, 3.416, 20.847], [3.528, 5.163, 22.807], [10.156, 1.677, 21.339], [1.088, 1.678, 22.869], [1.086, 5.178, 22.864], [7.486, 10.427, 22.435], [6.027, 8.582, 17.323], [10.055, 6.889, 17.319], [0.767, 3.427, 21.048], [2.24, 10.423, 22.444], [6.34, 8.673, 22.858], [0.768, 10.425, 21.061], [8.57, 3.375, 18.606], [6.319, 5.151, 16.657], [6.334, 5.176, 22.856], [7.425, 5.071, 18.487], [8.776, 5.184, 22.797], [0.797, 5.25, 17.528], [5.886, 1.603, 17.292], [9.752, 1.439, 15.418], [7.366, 3.054, 16.74], [2.238, 6.919, 22.437], [0.776, 8.649, 17.561], [5.328, 1.118, 15.177], [4.898, 1.677, 21.336], [9.939, 8.65, 19.209], [6.336, 1.682, 22.86], [9.893, 1.69, 19.046], [7.318, 10.444, 17.016], [4.906, 8.671, 21.334], [0.602, 1.634, 17.104], [6.014, 10.426, 21.05], [0.339, 8.963, 15.417], [2.239, 3.423, 22.435], [6.021, 6.922, 21.036], [2.07, 7.058, 17.106], [8.391, 4.167, 10.003], [7.59, 0.454, 14.127], [1.805, 2.184, 15.458], [3.524, 1.606, 14.821], [6.276, 6.485, 13.482], [1.452, 8.931, 13.763], [0.393, 7.996, 12.482], [0.096, 4.459, 11.543], [3.376, 6.17, 15.815], [4.674, 5.231, 19.276], [7.274, 1.691, 18.885], [8.79, 3.278, 12.368], [8.929, 9.723, 15.273], [1.64, 8.994, 11.376], [0.416, 3.899, 13.848], [7.605, 4.954, 15.018], [8.732, 3.153, 14.851], [6.24, 8.948, 15.212]]}, "structure_after_r2SCAN": {"cell_angstrom": [10.5, 10.5, 28.0], "elements": "Si Si Si O Si O Si O O O O Si Si Si Si O O Si O Si Si O O Si O Si O O Si O O Si O Si O Si Si O Si Si Si O O O O O O O O Si O O O O Si O O O O O O O O O O O O O O O O O O Hf Hf O O O O O O O O O Hf O O O O O O O O Hf O O O Hf O Hf O O Hf O Hf Hf Hf O O O Hf O O Hf Hf O O Hf O O Hf Hf O O O Hf Hf O O Hf Hf O Hf O O O O Hf Hf O O Hf O O O O O Li Ce Li O Ce Li O O O Ce Li O O Ce O", "tags": "101111000111011101011101101001101000010001110000010101001001000001010111211112112111222122212111221211221122222222112222112121111211212112121221111111111111111111", "positions_angstrom": [[1.877, 3.554, 14.576], [4.583, 10.281, 6.051], [4.446, 7.227, 10.469], [0.582, 0.48, 11.217], [4.326, 9.957, 11.734], [6.736, 2.511, 10.771], [7.96, 3.932, 8.437], [3.571, 0.845, 5.293], [2.392, 4.998, 7.555], [3.293, 3.675, 13.702], [5.772, 6.838, 9.585], [9.47, 7.942, 12.061], [2.43, 1.911, 5.81], [3.131, 3.661, 12.1], [5.176, 2.326, 10.456], [2.62, 0.924, 9.648], [4.439, 0.126, 7.654], [7.609, 3.74, 11.348], [9.932, 1.533, 7.309], [6.187, 10.254, 14.204], [9.853, 10.215, 10.522], [4.322, 8.864, 10.495], [4.771, 2.489, 8.832], [1.558, 1.64, 10.643], [4.668, 6.762, 11.985], [3.667, 1.329, 8.456], [2.16, 4.855, 11.601], [2.744, 3.464, 5.382], [8.448, 7.494, 6.608], [8.495, 7.511, 13.251], [2.922, 9.866, 12.466], [3.612, 7.319, 6.338], [7.46, 6.908, 16.689], [7.721, 10.218, 5.869], [0.664, 5.128, 5.689], [2.115, 6.365, 8.386], [6.062, 6.389, 8.076], [8.949, 9.454, 11.598], [2.249, 4.91, 5.93], [8.604, 1.15, 8.163], [9.87, 1.815, 5.706], [0.659, 2.881, 10.113], [3.156, 6.623, 9.632], [9.257, 7.022, 10.641], [9.361, 3.34, 5.368], [0.924, 1.578, 5.241], [7.606, 2.42, 7.978], [9.434, 7.773, 7.886], [8.337, 8.736, 5.567], [10.077, 7.546, 9.322], [4.711, 6.505, 7.216], [4.765, 0.879, 10.996], [7.852, 10.403, 7.482], [5.553, 9.748, 12.784], [9.651, 4.77, 6.112], [9.295, 4.494, 7.684], [0.678, 6.369, 9.126], [6.132, 10.405, 5.524], [3.072, 6.178, 5.282], [5.223, 5.646, 14.826], [4.128, 8.732, 5.752], [7.008, 7.414, 7.302], [8.808, 6.131, 5.777], [6.715, 4.896, 8.066], [2.352, 7.602, 7.348], [0.148, 9.043, 9.661], [8.712, 0.802, 5.126], [2.336, 2.246, 11.914], [2.51, 1.845, 7.437], [8.982, 0.749, 9.66], [4.465, 3.559, 11.23], [10.066, 3.494, 16.762], [8.933, 1.542, 22.559], [3.564, 6.789, 18.504], [8.61, 10.305, 18.532], [4.872, 8.509, 18.947], [2.007, -0.031, 17.276], [8.903, 3.293, 20.604], [4.876, 10.164, 17.068], [6.876, 4.969, 12.001], [1.248, 8.528, 22.632], [4.593, 1.535, 18.838], [9.992, 10.134, 17.077], [4.937, 6.757, 17.006], [5.057, 5.031, 21.089], [8.936, 8.535, 22.568], [8.9, 10.282, 20.612], [7.545, 8.517, 18.654], [6.177, 3.284, 20.792], [3.687, 1.535, 22.571], [8.906, 6.793, 20.603], [1.949, 2.782, 17.822], [0.933, 6.787, 20.803], [3.677, 3.455, 18.511], [2.36, 5.117, 18.705], [10.03, 4.965, 18.955], [3.688, 8.526, 22.559], [7.647, 6.784, 22.185], [2.35, 8.501, 18.825], [10.313, 5.039, 21.09], [1.98, 4.734, 15.644], [4.995, 3.347, 16.919], [7.641, 3.288, 22.185], [3.654, 6.764, 20.611], [8.674, 6.748, 18.419], [3.553, 10.135, 18.535], [10.313, 8.534, 21.102], [3.647, 10.288, 20.614], [3.648, 3.275, 20.605], [3.686, 5.022, 22.565], [10.313, 1.536, 21.097], [1.246, 1.537, 22.627], [1.243, 5.037, 22.623], [7.644, 10.286, 22.193], [6.155, 8.465, 17.133], [10.178, 6.768, 17.081], [0.925, 3.286, 20.806], [2.398, 10.282, 22.202], [6.497, 8.532, 22.616], [0.926, 10.284, 20.819], [8.7, 3.241, 18.404], [6.376, 5.045, 16.525], [6.492, 5.035, 22.614], [7.566, 4.945, 18.27], [8.933, 5.043, 22.556], [0.923, 5.132, 17.345], [6.007, 1.458, 17.098], [9.88, 1.312, 15.2], [7.491, 2.903, 16.561], [2.396, 6.778, 22.196], [0.923, 8.525, 17.348], [5.454, 0.998, 14.963], [5.056, 1.536, 21.094], [10.082, 8.514, 18.972], [6.494, 1.541, 22.618], [10.038, 1.564, 18.786], [7.433, 10.301, 16.794], [5.064, 8.53, 21.092], [0.726, 1.501, 16.883], [6.172, 10.285, 20.808], [0.538, 8.867, 15.214], [2.397, 3.282, 22.193], [6.179, 6.781, 20.794], [2.196, 6.921, 16.909], [8.436, 4.17, 9.978], [7.709, 0.308, 13.934], [1.923, 2.082, 15.219], [3.671, 1.54, 14.626], [6.363, 6.533, 13.438], [1.657, 8.865, 13.635], [0.536, 7.98, 12.331], [0.137, 4.432, 11.488], [3.447, 6.09, 15.597], [4.835, 5.083, 19.005], [7.407, 1.547, 18.682], [8.836, 3.273, 12.305], [9.116, 9.624, 15.034], [1.74, 9.041, 11.259], [0.532, 3.831, 13.651], [7.658, 4.85, 14.884], [8.809, 3.07, 14.754], [6.301, 8.8, 14.995]]}, "run_times": ["melt and quench of 2 cells with the learned potential PET-MAD, 64 runs (162 atoms): 2,129 to 5,358 s each on 4 vCPUs (AMD EPYC, Intel Xeon).", "r²SCAN relaxation, 128 runs (162 atoms): 332 to 5,263 s each on 16 vCPUs (AMD EPYC, Intel Xeon).", "HSE06 single point, 4 runs (162 atoms): 456 to 1,578 s each on 16 vCPUs (AMD EPYC, Intel Xeon)."]}